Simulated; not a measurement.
{"formula": "BaNiReO6", "space_group": "C2", "property": "magnetic ordering temperature, exchange couplings and magnons", "method": {"name": "r²SCAN+U (U = 2.4 eV on Ni) fit to collinear orders' energies, with a classical Monte Carlo", "program": "The DFT code and UppASD 6.0.2", "known_error": "On oxides and fluorides with a U it was mostly too low, and came within a quarter of the measured ordering temperature for 7 of 9 in our first test but only 1 of 11 in a second, where it gave 0.1 to 2 times the measured one, and it was far too high for a ferromagnetic iodide."}, "notes": ["These values belong to the calculated collinear order, which may well not be the real one, and another order would have others.", "The couplings are from the energies of collinear orders, with the relaxed crystal held. 20 runs were made, in cells of up to 36 atoms. The k-meshes have 18 to 45 points.", "The model leaves out anisotropy, which can hold a collinear order against a small gain.", "The Curie–Weiss temperature is much rougher than an ordering temperature, and can have the wrong sign where couplings compete.", "A coupling's neighbours are the number of such pairs that an atom of its first site has, on average.", "With the same couplings, quantum spins S would have mean-field and Curie–Weiss temperatures (S + 1)/S times as large as these classical ones.", "With a U the couplings and magnons may still be too strong. Classical spins order too low, which can hide that in the temperature.", "The values leave out spin–orbit coupling.", "The remaining notes are on the crystal's structure and ground state.", "In our tests on oxides, the gap in r²SCAN with a U missed measured ones by 0.5 eV on average, and was about as often too wide as too narrow.", "r²SCAN+U can choose the wrong magnetic order, or give one to a crystal that really has none."], "caution": "Some of these results are doubtful; see the notes after them.", "values": {"curie_temperature_K": null, "mean_field_temperature_K": 11, "curie_weiss_temperature_K": 11, "model_keeps_the_order": false, "magnon_bandwidth_meV": null, "mean_spins_with_what_they_induce_μB": {"Ni": 1.0}, "chief_couplings": [{"pair": "Ni–Ni", "distance_Å": 5.11, "neighbours": 4, "J_meV": 0.28}, {"pair": "Ni–Ni", "distance_Å": 5.24, "neighbours": 2, "J_meV": 0.89}, {"pair": "Ni–Ni", "distance_Å": 7.58, "neighbours": 2, "J_meV": -0.02}, {"pair": "Ni–Ni", "distance_Å": 7.7, "neighbours": 4, "J_meV": 0.01}]}, "structure": {"cell": {"a": 5.242, "b": 8.769, "c": 5.666, "beta": 92.13}, "sites": [["Ba", "2a", 0, 0, 0], ["Ni", "2b", 0, 0.6793, 0.5], ["Re", "2b", 0, 0.3428, 0.5], ["O", "4c", 0.1089, 0.517, 0.6848], ["O", "4c", 0.1765, 0.2227, 0.71], ["O", "4c", 0.2014, 0.824, 0.6741]], "relaxed_in": "r²SCAN+U (U = 2.4 eV on Ni)", "starting_structure": "a calculated one from the Alexandria database"}, "ground_state": {"method": "r²SCAN+U", "program": "dft", "energy_above_hull_meV_per_atom": 95, "magnetic_order": "ferromagnetic", "kind_of_order_is_decided_in_this_method": false}, "notes_on_the_results": {"notes": ["They are fitted to E = −Σ J e·e over pairs of unit vectors, so a positive J favours parallel spins. There are 7 couplings, out to 7.9 Å, which take in those of longer bonds. Of the couplings, 3 are too small to tell from none, and taken as none. The fit misses the energies by 0.00 meV per spin, where those energies span 2.4 meV per spin.", "All of one atom's couplings add up to: Ni +2.88 meV.", "Cooled in UppASD, the model ends in another collinear order, 0.01 meV per spin below this order. That gain is 0.7% of the cooled state's energy. In that state the Ni–Ni pairs at 7.58 Å that are parallel in this order have a mean cosine of −1.00, and the Ni–Ni pairs at 7.70 Å that are parallel in this order have a mean cosine of −1.00.", "In a classical Monte Carlo (UppASD) the cooled state orders at 5.4 K, against 11 K in mean field. Since that state isn't the collinear order that was calculated, only the mean-field figure, which is nearly the same for both, is given as a value. In one direction its order has next to no stiffness, since its layers or chains are hardly coupled or since couplings cancel, and a lone layer or chain of such spins never quite orders. So the Monte Carlo's figure is only an estimate: the temperature at which the order spreads across the finite sample that was simulated, or across one of its layers. Whether and where the real crystal orders would depend on its anisotropy and on quantum fluctuations, which are left out.", "The remaining notes are on the crystal's structure and ground state.", "The magnetic order is undecided, since the lowest states are too close to rank with confidence.", "The gap depends on the order: in r²SCAN+U and on the same k-points, another state, with opposed spins and no net moment, has a gap that is 0.14 eV wider."]}, "run_times": {"this_property": ["r²SCAN+U single point, 6 runs (18 atoms, spin-polarised): from 31 s to 39 s (both of those: 36 k-points) on 4 vCPUs (Intel Xeon), summing to 3.6 min.", "r²SCAN+U single point, 14 runs (spin-polarised): from 19 s (18 atoms, 36 k-points) to 99 s (36 atoms, 18 k-points) on 16 vCPUs (Intel Xeon), summing to 9.1 min.", "UppASD, classical Heisenberg Monte Carlo temperature scan with the model's ground state (1 spin and 6 couplings per cell, supercells of some thousands of spins): 40 s on 16 vCPUs (AMD EPYC).", "Together these used 2.9 vCPU-hours."]}}